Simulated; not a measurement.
{"formula": "SrNiIrCu", "space_group": "R3m", "property": "optical response and colour of a metal", "method": {"name": "r²SCAN", "program": "dft", "known_error": "In our tests on 21 metals, its reflectance near 633 nm missed the measured one by 4 percentage points in the median, but by 19 to 28 in copper, TiN and AuAl₂, and in an earlier test by 38 in VN."}, "notes": ["The spectrum is that of independent particles, without local fields or spin–orbit coupling. The free electrons' damping isn't calculated, but taken as 0.1 eV. The transitions between bands are smeared by 0.1 eV, and their lifetimes, which would smooth peaks and dips, are left out.", "A reflectance is a flat surface's at normal incidence, and the colour is that of its mirror reflection in daylight. They and ε are means over polarisations. The film is free-standing and has that mean ε, and the sunlight is AM1.5G. The sphere is far smaller than the wavelength, and a value for a range is a mean over photon energy.", "r²SCAN puts the filled d bands of Cu too high, so any transitions from them begin too low, in a true metal by some tenths of an eV.", "The lowest plasmon is taken as the first energy at which ε₁ rises through zero with an ε₂ under 2, or under 5 if that zero is sharp. The strongest peak of energy loss can lie far higher."], "values": {"unscreened_plasma_energy_of_free_electrons_eV": 3.15, "least_unscreened_plasma_energy_over_polarisations_eV": 1.75, "polarisation_of_plasmon_and_onset": "across c", "lowest_plasmon_eV": 7.19, "interband_onset_eV": null, "reflectance_percent": {"450 nm": 52, "550 nm": 52, "633 nm": 48, "650 nm": 47}, "permittivity_at_633_nm": {"ε1": 5.6, "ε2": 20}, "interband_ε2": {"0.5 eV": 62, "0.75 eV": 28, "1 eV": 17, "1.25 eV": 17, "1.5 eV": 19, "2 eV": 21, "3 eV": 11, "5 eV": 5.1}, "colour_CIELAB": {"L*": 77, "a*": -1, "b*": -1, "C*": 2}, "sunlight_absorbed_by_an_opaque_piece_percent": 49, "daylight_through_a_10_nm_film_percent": 24, "width_of_hyperbolic_range_eV": 0.0, "absorption_of_a_small_sphere_in_water_um2_per_um3": {"400 to 700 nm": 12, "700 to 1350 nm": 5.0}, "mean_interband_ε2_from_800_to_2500_nm": 26}, "structure": {"cell": {"a": 4.193, "c": 15.368}, "sites": [["Sr", "3a", 0, 0, 0], ["Ni", "3a", 0, 0, 0.1865], ["Ir", "3a", 0, 0, 0.5077], ["Cu", "3a", 0, 0, 0.811]], "relaxed_in": "r²SCAN", "starting_structure": "a calculated one from the Alexandria database"}, "ground_state": {"method": "r²SCAN", "program": "dft", "energy_above_hull_meV_per_atom": 42, "magnetic_order": "none"}, "notes_on_the_results": {"notes": ["The free electrons' plasma energy is 3.15 eV (3.6 across c and 1.7 along c). The plasmon is given for light polarised across c, where the crystal conducts best. That polarisation's ε₁ first rises through zero at 1.14 eV, but with an ε₂ of 21 that is too damped to count as a plasmon. The lowest zero that is sharp, or has little loss, is the plasmon at 7.19 eV. By axis, the lowest plasmons are: 7.19 eV (a zero at 1.14 eV is too damped) across c and none under 8 eV (a zero at 0.46 eV is too damped) along c.", "Up to 8 eV, the mean ε₂ of the transitions between bands has local peaks of 61 at 0.5 eV and 22 at 2.1 eV. For light polarised across c, the ε₂ of the transitions between bands is already over 1 at 0.3 eV, the lowest energy that is looked at, so no onset is given. A clear window, in which it stays under 1 just above the plasmon, is looked for only where the plasmon lies under 5 eV.", "At 633 nm, by axis, ε is 4.1 + 27i across c and 8.7 + 6.8i along c. Depending on the polarisation, it reflects 56% across c and 31% along c, a contrast of 25 points.", "The absorption of a small sphere of it in water has no strong, clear peak between 0.5 and 5 eV, but rises to 98 μm² per μm³ by 5 eV. The sphere's plasmon needs ε₁ near −3.5 and a small ε₂.", "From 2.07 eV to 4.72 eV, ε₁ is negative for one polarisation and positive for another, and that is the widest of several such stretches. But to count as hyperbolic it has to be larger in size than ε₂ in both, and no such range is 0.05 eV wide. Within that stretch it comes nearest at 3.30 eV, where ε is −7.4 + 10i across c and 7.3 + 10i along c."]}, "run_times": {"this_property": ["r²SCAN single point with independent-particle optics (4 atoms, 864 k-points, 72 bands, k·p interpolation between the k-points): 57 s on 4 vCPUs (AMD EPYC)."]}}